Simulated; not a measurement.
{"formula": "MgGeN2", "space_group": "Pna2_1", "property": "point defect", "of": {"defect": "Sb on Ge's site"}, "method": {"name": "HSE06 supercell at one k-point, with the atoms held where r²SCAN left them after a search in PBEsol, and corrected for its size", "program": "VASP 6.6.1, with our DFT code for the band gap and the permittivities, and pydefect 0.10.1 for the correction", "known_error": "Twenty donors' levels were 0.13 eV from measured ones on average, but the eight deeper than 0.1 eV were 0.3 off and the worst 1.2."}, "notes": ["Charges from +1 to −1 were calculated, in a supercell of 64 atoms whose images lie 10.0 Å apart. There, at one mean-value k-point, away from Γ, VASP relaxed ten defect structures with PBEsol, and then, with r²SCAN, the best at each charge that the defect held. A relaxation stops, often at its first step in the second functional, once it is predicted to gain under 4 meV more in the first or 8 meV in the second, and that gain is counted. One that runs out of steps may have up to 50 meV left. The size correction (after Kumagai and Oba) uses a static permittivity of 8.0 to 9.4 by axis.", "Only the nearest neighbours are listed, so longer bonds may be left out.", "The remaining notes are on the crystal's structure and ground state.", "The gap in r²SCAN is typically 20 to 30% too narrow, by our tests."], "caution": "Some of these results are doubtful; see the notes after them.", "values": {"host_band_gap_eV": 4.14, "stable_charges": null, "transition_levels": [{"charges": "+1/-1", "above_valence_band_eV": null, "below_conduction_band_eV": null}]}, "structure": {"cell": {"a": 5.497, "b": 6.606, "c": 5.171}, "sites": [["Mg", "4a", 0.0849, 0.1234, 0], ["Ge", "4a", 0.0736, 0.6258, 0.0078], ["N", "4a", 0.0598, 0.6066, 0.3673], ["N", "4a", 0.1006, 0.1439, 0.406]], "relaxed_in": "r²SCAN", "starting_structure": "a calculated one from the Materials Project"}, "ground_state": {"method": "r²SCAN", "program": "our DFT code", "energy_above_hull_meV_per_atom": 0, "magnetic_order": "none"}, "notes_on_the_results": {"notes": ["VASP then ran HSE06 on four of the defect's structures and on the perfect cell, with the atoms held. Those are the states that were stable in r²SCAN or might become so, and the hybrid hasn't tested any other charge. The valence-band top is the perfect cell's highest level, moved by r²SCAN's step from its k-point to the true top, and the gap of 4.1 eV is HSE06's by our DFT code.", "As the Fermi level rises through the gap, the defect's charge seems to go from +1 to −1. (+1/−1) isn't settled: at a charge of 0, the study in r²SCAN, with self-interaction taken out, traps its electron, and the hybrid binds it less than that study does, and by under 0.6 eV if at all, on a structure from that study. Whatever that state's energy, the charges +1 and −1 cross 3.75 eV above the valence-band top and 0.39 eV below the conduction-band bottom, so the donor level is at least that deep. The charge of −1 may not be stable at all, since the state at a charge of 0 may lie lower.", "Counting from the valence-band top, the study from r²SCAN's energies, in the same gap, has (+1/0) at 3.29 eV; (0/−1) unsettled at 4.08 eV. That study's energy at a charge of 0 isn't plain r²SCAN's, whose self-interaction tends to spread a carrier. The trapped electron's energy is taken from its orbital, as calculated in the same structure without that carrier. Not all of that study's levels are settled.", "At a charge of +1, it has 4 N at 1.98 Å, where Ge had 4 N at 1.86 Å. At a charge of −1, it has 3 N at 2.03 to 2.08 Å, where Ge had 4 N at 1.86 Å, and one N atom has moved 1.0 Å away from the defect's site.", "With self-interaction taken out, the study in r²SCAN traps an electron 0.85 eV from the conduction-band bottom, at a charge of 0. Methods can differ by half an eV or more on such a carrier, even on one structure.", "These further numbers aren't settled. A state at a charge of 0 isn't counted, since a carrier is bound less than in r²SCAN with its self-interaction taken out. If it is counted, then by HSE06's own states, at +1, 0 and −1, the metastable (+1/0) lies 0.33 eV below the conduction-band bottom.", "HSE06 often makes so wide a gap too narrow, by a few tenths of an eV or, in the widest, by over 2 eV, so levels may lie further from one edge or both than is given, and one just inside the true gap may be missed.", "The remaining notes are on the crystal's structure and ground state.", "An estimate puts this formula's other structure higher. It rests on a stored DFT result in our DFT code's r²SCAN+rVV10, shifted by a fit to the scale of our DFT code's r²SCAN. Only the shift depends on a structure that a learned potential relaxed."]}, "run_times": {"this_property": ["Our DFT code, r²SCAN single point (16 atoms, 54 k-points): 16 s on 4 vCPUs (AMD EPYC).", "Our DFT code, HSE06 single point with band energies (16 atoms, 36 k-points, bands at 1 k-point): 32 s on 16 vCPUs (Intel Xeon).", "Our DFT code, r²SCAN single point with band energies (16 atoms, 108 k-points, bands at 4 k-points): 24 s on 4 vCPUs (AMD EPYC).", "Our DFT code, r²SCAN DFPT Γ-point phonons, permittivity and Born charges with their ground state (16 atoms, 54 k-points, 54-point k-mesh for the density and further k-points of its own for the field's response): 37 s on 16 vCPUs (AMD EPYC).", "pydefect, finite-size charge corrections, 18 runs: 2 to 3 s each on 4 vCPUs, summing to 44 s.", "Its runs, timed or not, include those on the perfect crystal, and the semilocal search for the defect's structures."]}}